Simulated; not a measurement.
{"formula": "NaFeCmWO6", "space_group": "P2_1", "property": "effective masses", "method": {"name": "r²SCAN+U without spin–orbit coupling or phonons, as the bare bands' conductivity masses, averaged over each edge's carriers at 300 K", "program": "The DFT code and BoltzTraP2 26.3.1"}, "notes": ["A carrier's mass is the harmonic mean over directions.", "The distance to the next band is the least at one k-point, among the states within 0.1 eV of the edge.", "The moments are held in their order, which a real crystal may have lost at 300 K. Another order, even of nearly the same energy, can halve or double a heavy mass.", "Values are capped at 50 mₑ. A heavier mass is only rough, and the interpolation's noise can make it far too light.", "These masses can depend strongly on the U, and with the same U two codes differed by a quarter in one of our tests. Real carriers in such a crystal may hop as small polarons, which are left out.", "In reality an actinide's 5f bands are much changed by spin–orbit coupling and by correlation, which are left out, so the figures for any edge that is made of them are only a rough guide.", "The remaining notes are on the crystal's structure and ground state.", "Nearly all the compounds of Cm from which the hull is built are copies of like elements' compounds, so a missing competing phase is likelier than usual.", "In our tests on oxides, the gap in r²SCAN with a U missed measured ones by 0.5 eV on average, and was about as often too wide as too narrow.", "r²SCAN+U can choose the wrong magnetic order, or give one to a crystal that really has none."], "caution": "Some of these results are doubtful; see the notes after them.", "structure": {"cell": {"a": 5.455, "b": 5.533, "c": 7.96, "beta": 90.38}, "sites": [["Na", "2a", 0.2508, 0, 0.4991], ["Fe", "2a", 0.2508, 0.5377, 0.2559], ["Cm", "2a", 0.262, 0.0804, 0.0004], ["W", "2a", 0.2393, 0.5298, 0.7336], ["O", "2a", 0.0465, 0.2147, 0.2797], ["O", "2a", 0.0765, 0.2341, 0.7124], ["O", "2a", 0.1561, 0.5, 0.9889], ["O", "2a", 0.3293, 0.5633, 0.5157], ["O", "2a", 0.4441, 0.7974, 0.8102], ["O", "2a", 0.4702, 0.8245, 0.1954]], "relaxed_in": "r²SCAN+U (U = 2.5 eV on Fe and 3 eV on W)", "starting_structure": "a guess, made by putting other elements into another crystal's structure, with its cell estimated from like compounds, by learned potentials and a fit to DFT's volumes"}, "values": {"electron_mass_mₑ": 4.8, "electron_masses_by_direction_mₑ": {"along b": 1.9, "at 18° from the normal to the bc plane": 11, "at 18° from c": "over 50"}, "electron_density_of_states_mass_mₑ": 6.7, "effective_density_of_conduction_states_at_300_K_per_cm3": 4.3e+20, "distance_to_the_next_conduction_band_of_its_spin_eV": 0.01, "hole_mass_mₑ": "over 50", "hole_masses_by_direction_mₑ": {"along b": 24, "along [10−1]": "over 50", "at 22° from [101]": "over 50"}, "hole_density_of_states_mass_mₑ": 16, "effective_density_of_valence_states_at_300_K_per_cm3": 1.6e+21, "distance_to_the_next_valence_band_of_its_spin_eV": 0.0}, "ground_state": {"method": "r²SCAN+U", "program": "dft", "energy_above_hull_meV_per_atom": 0, "magnetic_order": "antiferromagnetic"}, "notes_on_the_results": {"notes": ["Electrons: 1.92 mₑ along b, 10.9 at 18° from the normal to the bc plane and 54 at 18° from c, with a harmonic mean of 4.76. Their density-of-states mass, with all bands and valleys, is 6.65 mₑ. At the edge's own wavevector, the next band of its spin lies 0.13 eV higher. Among the states within 0.1 eV of the edge, that vertical distance falls to about 0.01 eV.", "Holes: 24.2 mₑ along b, 65 along [10−1] and 500 at 22° from [101], with a harmonic mean of 51. Their density-of-states mass, with all bands and valleys, is 15.9 mₑ. At the edge's own wavevector, the next band of its spin lies 0.11 eV lower. Among the states within 0.1 eV of the edge, that vertical distance falls to zero.", "The magnetic cell is twice as large as the crystal's primitive cell. That folds the bands, so the next band can be the same one, brought from another wavevector.", "The remaining notes are on the crystal's structure and ground state.", "The lowest calculated mixture of competing phases rests on the fitted energy of Fe, with which that metal's compounds are usually off by 0.1 eV for each of its atoms, and seldom by over 0.3. Alloys and other metal-rich compounds of Fe are left out in r²SCAN+U, and one of them might lower the mixture."], "on_the_method": {"known_error": "We have no test on magnets or on bands as narrow as its electrons' and holes', whose masses depend strongly on the functional and the U, and whose real carriers often hop as small polarons."}}, "run_times": {"this_property": ["r²SCAN+U single point with band energies, 6 runs (40 atoms, 80 k-points, spin-polarised): from 4.3 min (bands at 1 k-point) to 23 min (bands at 320 k-points) on 16 vCPUs (Intel Xeon), summing to 90 min.", "BoltzTraP2, band interpolation and Boltzmann transport (40 atoms, 22 bands, 346 irreducible k-points): 10 s on 4 vCPUs (AMD EPYC).", "Together these used 24 vCPU-hours."]}}